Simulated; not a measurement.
{"formula": "BaAg2Cl8", "space_group": "I422", "property": "band gap", "method": {"name": "HSE06, without phonons or spin–orbit coupling, but for the values that name the coupling", "program": "dft", "known_error": "In our one test on a compound with trivalent Cu, Ag or Au, the mixed-valent AgO, HSE06's gap was a few tenths of an eV narrower than the measured one, though it often overstates other metals' gaps between d levels."}, "notes": ["Coordinates of k are in the reciprocal axes of the conventional cell."], "values": {"band_gap_eV": 1.63, "gap_type": "indirect", "valence_top_at": "zone-boundary point k = (0, 0, 1)", "conduction_bottom_at": "zone-boundary point k = (0.5, 0.5, 0)", "least_direct_gap_eV": 1.7, "least_direct_gap_at": "zone-boundary point k = (0.5, 0.5, 0)", "band_gap_with_spin_orbit_eV": 1.6}, "structure": {"cell": {"a": 6.978, "c": 12.654}, "sites": [["Ag", "4d", 0, 0.5, 0.25], ["Ba", "2a", 0, 0, 0], ["Cl", "16k", 0.1559, 0.3185, 0.6232]], "relaxed_in": "r²SCAN+rVV10", "starting_structure": "a calculated one, made by putting other elements into a structure from the Materials Project or the Crystallography Open Database and relaxing it with the learned potential PET-OMat"}, "ground_state": {"method": "r²SCAN+rVV10", "program": "dft", "energy_above_hull_meV_per_atom": 69, "band_gap_eV": 0.79, "magnetic_order": "none"}, "notes_on_the_results": {"notes": ["The gap with spin–orbit coupling is HSE06's, less the 0.03 eV that the coupling takes from the gap in r²SCAN on this structure.", "In hindsight, the test on AgO probably shows no error of HSE06's."]}, "run_times": {"this_property": ["HSE06 single point with band energies (11 atoms, 75 k-points, bands at 6 k-points): 31 s on 16 vCPUs (Intel Xeon).", "r²SCAN single point, 2 runs (11 atoms): 5 s (32 k-points) and 8 s (147 k-points) on 4 vCPUs (AMD EPYC).", "r²SCAN single point with band energies (11 atoms, 75 k-points, bands at 63 k-points): 17 s on 16 vCPUs (Intel Xeon).", "r²SCAN single point with band energies (11 atoms, 75 k-points, bands at 22 k-points): 22 s on 4 vCPUs (Intel Xeon).", "r²SCAN+SOC single point with band energies (11 atoms, 75 k-points, with a search for the band edges over many further k-points): 57 s on 16 vCPUs (Intel Xeon).", "Together these used 30 vCPU-minutes.", "Of these, the runs added for a study of the band edges with spin–orbit coupling (methods run: r²SCAN, r²SCAN+SOC) used 22 vCPU-minutes.", "A calculation may also rest on runs that weren't added for it."]}}